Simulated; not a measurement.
{"formula": "MnVO3", "space_group": "Pnma", "property": "surface energy and work function", "of": {"face": "(1 0 0)", "termination": "2 O, with MnO at 0.77 Å beneath it as cut"}, "method": {"name": "r²SCAN on a slab", "program": "dft", "known_error": "In our r²SCAN tests on four faces of Fe and Ni, work functions were 0.25 to 1.0 eV too low, and Fe's mean surface energy matched measurement; other magnets' are untested."}, "notes": ["The slab was started in the crystal's magnetic order, and no other was tried at the face.", "The surface stress is rough: in our test on one face of a metal, it went from 0.8 to 1.9 N/m with the mesh and the thickness.", "The moments are sizes, for each element's outermost atoms, however deep those lie. Each is within a sphere whose radius is about 0.4 of its atom's shortest bond, so a change in that bond at the face changes the value by that alone.", "The cut breaks 16.0 Mn–O (2.19 to 2.45 Å) and 10.7 V–O (1.90 Å) bonds per nm², for the two new faces together.", "In r²SCAN+U (U = 1.7 eV on Mn and 1 eV on V) the crystal has a gap of 0.42 eV. Here it's relaxed and cut without the U, which our slabs keep only for closed shells, or for magnets with a clear gap. The slab's d or f electrons may still have settled in other orbitals than the crystal's, which isn't checked directly.", "The slab's atoms weren't shaken in DFT, so any distortion that orders the orbitals at the face may have been missed. In our tests with a U on six faces whose ions have a choice of orbitals, shaking lowered two surface energies, by 12 and 23%.", "The slab is bare and stoichiometric. A learned potential (PET-OMat) chose its cut and starting positions, from which r²SCAN relaxed it. A reconstruction may have been missed, and no other thickness was tried.", "The remaining notes are on the crystal's structure and ground state.", "A real form can lie above another if it is made at high pressure or temperature. DFT can also misrank two forms, as r²SCAN puts rutile above anatase, and hcp Co above bcc.", "Without a U, r²SCAN can turn an insulating oxide or halide with moments into a metal.", "r²SCAN can give a metal moments that are too large, or that the real one lacks, and can choose the wrong order."], "caution": "The crystal's structure or ground state is in some doubt; see the notes after the results.", "structure": {"cell": {"a": 5.234, "b": 7.384, "c": 5.077}, "sites": [["Mn", "4c", 0.0524, 0.25, 0.487], ["V", "4a", 0, 0, 0], ["O", "4c", 0.451, 0.25, 0.6203], ["O", "8d", 0.1968, 0.5617, 0.685]], "relaxed_in": "r²SCAN", "starting_structure": "a calculated one from the Materials Project", "slab": {"atoms": 40, "thickness_A": 10.5, "surface_cell": {"a": 5.08, "b": 7.38, "gamma": 90.0}}}, "values": {"surface_energy_J_per_m2": 1.11, "work_function_eV": 4.29, "tensile_surface_stress_averaged_over_directions_N_per_m": 0.1, "outer_atoms_move_out_from_slab_middle_A": {"O": -0.04}, "moment_within_spheres_of_topmost_atoms_μB": {"Mn": 3.95, "V": 0.69}, "their_moment_within_spheres_in_the_crystal_μB": {"Mn": 4.01, "V": 1.01}}, "ground_state": {"method": "r²SCAN", "program": "dft", "energy_above_hull_meV_per_atom": 51, "magnetic_order": "ferromagnetic", "kind_of_order_is_decided_in_this_method": false}, "notes_on_the_results": {"notes": ["The remaining notes are on the crystal's structure and ground state.", "Another structure of this formula, one from OQMD in space group R-3, lies 47 meV per atom below the crystal.", "The magnetic order is undecided, since the lowest states are too close to rank with confidence."]}, "run_times": {"this_property": ["The learned potential PET-OMat, first guess at the structure, which DFT may not use (20 atoms): 8 s on 4 vCPUs (AMD EPYC).", "The learned potential PET-OMat, screening and relaxations of candidate slabs, 4 runs: from 80 s (at most 96 atoms, 1 face) to 6.2 min (at most 152 atoms, 4 faces) on 16 vCPUs, summing to 16 min.", "r²SCAN relaxation in a fixed cell, 3 runs (spin-polarised, cell with vacuum): from 88 s (40 atoms, 40 k-points, 7 steps) to 11 min (80 atoms, 24 k-points, 13 steps) on 16 vCPUs (AMD EPYC), summing to 15 min.", "r²SCAN single point, 6 runs (spin-polarised): from 48 s (20 atoms, 1,144 k-points) to 5.4 min (80 atoms, 55 k-points, cell with vacuum) on 16 vCPUs (AMD EPYC), summing to 13 min.", "Together these used 11 vCPU-hours.", "These runs were for 3 cuts of its faces together."]}}